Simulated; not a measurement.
{"formula": "HfNi5", "space_group": "F-43m", "property": "electric field gradients and quadrupole couplings", "method": {"name": "r²SCAN", "program": "our DFT code", "known_error": "In our tests on 74 crystals, none a known magnet or with a U, 83 quadrupole couplings lay typically 10% from the measured ones, but small ones can be far off, and in four salts with nearly degenerate d orbitals Fe's Mössbauer splittings were mostly 1.6 to 3 times too large."}, "notes": ["The gradients are for atoms at rest. Vzz is the tensor's principal value of largest size. A coupling is the size of eQVzz/h, for the isotope's tabulated quadrupole moment Q (Stone, IAEA, INDC(NDS)-0833, 2021). A site's number counts its element's sites in the structure's order.", "Spin–orbit coupling is left out, which can move the gradients at and beside Hf. In our tests it moved some heavy elements' by next to nothing, and Bi's in Bi₂Se₃ by over half.", "The gradients are those of the magnetic state, whose order, uneven filling of the orbitals or slight distortion can give a site a gradient or an asymmetry that the structure's symmetry forbids. Where it makes a site's atoms differ, the largest is given. An NQR line leaves out the hyperfine field of that order, which would split it.", "The remaining notes are on the crystal's structure and ground state.", "r²SCAN can give a metal moments that are too large, or that the real one lacks, and can choose the wrong order."], "caution": "Some of these results are doubtful; see the notes after them.", "structure": {"cell": {"a": 6.618}, "sites": [["Hf", "4a", 0, 0, 0], ["Ni", "4c", 0.25, 0.25, 0.25], ["Ni", "16e", 0.6237, 0.6237, 0.6237]], "relaxed_in": "r²SCAN", "starting_structure": "a calculated one from the Materials Project"}, "values": {"sites": {"Hf": {"Vzz_1e21_V_per_m2": 0.0}, "Ni1": {"Vzz_1e21_V_per_m2": 0.0}, "Ni2": {"Vzz_1e21_V_per_m2": -0.6, "asymmetry": 0.0, "Vzz_axis": "along ⟨111⟩", "isotope": "61Ni", "quadrupole_coupling_size_MHz": 2.33, "highest_NQR_line_MHz": 1.17}}}, "ground_state": {"method": "r²SCAN", "program": "our DFT code", "energy_above_hull_meV_per_atom": 19, "magnetic_order": "ferromagnetic"}, "notes_on_the_results": {"notes": ["By Löwdin's projections, Ni2's d orbitals hold 8.83 electrons, and dxy + dx²−y² − (dxz + dyz)/2 − dz² is +0.10, with z along the axis of Vzz. These counts move charge from anions to cations, so they compare only between sites with like neighbours, and to about 0.03 electron. A positive imbalance makes Vzz more positive, but uneven p orbitals, which aren't counted, often outweigh it.", "The gradient at Ni2 is less sure than the known error says. In our repeats of gradients over 0.3 × 10²¹ V/m² that passed our other checks, our DFT code's and VASP's sizes differed by over a quarter at 17 of 48 sites of Ni and 12 of 44 of Ir, against 4% of all others.", "The remaining notes are on the crystal's structure and ground state.", "Learned potentials relaxed some other structures of this formula and put them higher, and DFT didn't calculate them, so one may still be lower."]}, "run_times": {"this_property": ["Our DFT code, r²SCAN single point with electric field gradients (6 atoms, 5,488 k-points, spin-polarised): 35 s on 16 vCPUs (AMD EPYC).", "Our DFT code, r²SCAN single point with electric field gradients (6 atoms, 14×14×14 k-mesh, spin-polarised): 2.1 min on 4 vCPUs (AMD EPYC).", "Our DFT code, r²SCAN single point (6 atoms, 12×12×12 k-mesh, spin-polarised): 66 s on 4 vCPUs (AMD EPYC).", "Together these used 22 vCPU-minutes."]}}